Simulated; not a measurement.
{"formula": "Mo4SnGeC2", "space_group": "P-6m2", "property": "optical response and colour of a metal", "method": {"name": "r²SCAN", "program": "dft", "known_error": "In our tests on 21 metals, its reflectance near 633 nm missed the measured one by 4 percentage points in the median, but by 19 to 28 in copper, TiN and AuAl₂, and in an earlier test by 38 in VN."}, "notes": ["The spectrum is that of independent particles, without local fields or spin–orbit coupling. The free electrons' damping isn't calculated, but taken as 0.1 eV. The transitions between bands are smeared by 0.1 eV, and their lifetimes, which would smooth peaks and dips, are left out.", "A reflectance is a flat surface's at normal incidence, and the colour is that of its mirror reflection in daylight. They and ε are means over polarisations. The film is free-standing and has that mean ε, and the sunlight is AM1.5G. The sphere is far smaller than the wavelength, and a value for a range is a mean over photon energy. The dip is the lowest clear local minimum from 390 to 750 nm, and its place is only rough.", "The lowest plasmon is taken as the first energy at which ε₁ rises through zero with an ε₂ under 2, or under 5 if that zero is sharp. The strongest peak of energy loss can lie far higher. Over 8 eV ε₁ often grazes zero, so the plasmon can be many eV wide, and another zero could have counted. Its energy hasn't been tested against measurement.", "The remaining notes are on the crystal's structure and ground state.", "r²SCAN puts grey tin, the reference for Sn, about 0.1 eV per atom too far below white tin, the metal (against the real difference in Mehl et al., arXiv:2010.07168). So a metal's formation energy can be about 0.1 eV too high for each Sn atom, as our fit to measured intermetallics also finds, with a wide scatter. That changes its energy above the hull only where elemental Sn is a competing phase."], "structure": {"cell": {"a": 3.18, "c": 12.808}, "sites": [["Mo", "2g", 0, 0, 0.3511], ["Mo", "2h", "1/3", "2/3", 0.1807], ["Sn", "1a", 0, 0, 0], ["Ge", "1d", "1/3", "2/3", 0.5], ["C", "2i", "2/3", "1/3", 0.2608]], "relaxed_in": "r²SCAN", "starting_structure": "a calculated one from the Open Quantum Materials Database"}, "values": {"unscreened_plasma_energy_of_free_electrons_eV": 4.52, "least_unscreened_plasma_energy_over_polarisations_eV": 3.31, "polarisation_of_plasmon_and_onset": "across c", "lowest_plasmon_eV": 21.89, "interband_onset_eV": null, "reflectance_percent": {"450 nm": 47, "550 nm": 54, "633 nm": 62, "650 nm": 62}, "permittivity_at_633_nm": {"ε1": -7.2, "ε2": 22}, "dip_in_reflectance": {"wavelength_nm": 410, "reflectance_percent": 42}, "interband_ε2": {"0.5 eV": 100, "0.75 eV": 54, "1 eV": 34, "1.25 eV": 28, "1.5 eV": 36, "2 eV": 21, "3 eV": 12, "5 eV": 15}, "plasmonic_quality_−ε1/ε2_at_633_nm": 0.33, "colour_CIELAB": {"L*": 79, "a*": 4, "b*": 9, "C*": 9}, "sunlight_absorbed_by_an_opaque_piece_percent": 39, "daylight_through_a_10_nm_film_percent": 26, "width_of_hyperbolic_range_eV": 0.0, "absorption_of_a_small_sphere_in_water_um2_per_um3": {"400 to 700 nm": 15, "700 to 1350 nm": 4.4}, "mean_interband_ε2_from_800_to_2500_nm": 44}, "ground_state": {"method": "r²SCAN", "program": "dft", "energy_above_hull_meV_per_atom": 117, "magnetic_order": "none"}, "notes_on_the_results": {"notes": ["The free electrons' plasma energy is 4.52 eV (5.0 across c and 3.3 along c). The plasmon is given for light polarised across c, where the crystal conducts best. That polarisation's ε₁ first rises through zero at 1.32 eV, but with an ε₂ of 25 that is too damped to count as a plasmon. The lowest zero that is sharp, or has little loss, is the plasmon at 21.89 eV.", "Up to 8 eV, the mean ε₂ of the transitions between bands has a local peak of 16 at 4.1 eV. For light polarised across c, the ε₂ of the transitions between bands is already over 1 at 0.3 eV, the lowest energy that is looked at, so no onset is given. A clear window, in which it stays under 1 just above the plasmon, is looked for only where the plasmon lies under 5 eV.", "At 633 nm, depending on the polarisation, it reflects 59% across c and 67% along c, a contrast of 9 points by the unrounded values.", "The absorption of a small sphere of it in water has no strong, clear peak between 0.5 and 5 eV, but rises to 34 μm² per μm³ by 5 eV. The sphere's plasmon needs ε₁ near −3.5 and a small ε₂.", "From 2.38 eV to 3.33 eV, ε₁ is negative for one polarisation and positive for another, and that is the widest of several such stretches. But to count as hyperbolic it has to be larger in size than ε₂ in both, and no such range is 0.05 eV wide. Within that stretch it comes nearest at 2.92 eV, where ε is 4.4 + 11i across c and −4.0 + 14i along c."]}, "run_times": {"this_property": ["r²SCAN single point with independent-particle optics (8 atoms, 784 k-points, 104 bands, k·p interpolation between the k-points): 91 s on 4 vCPUs (AMD EPYC)."]}}